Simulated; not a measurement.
{"series": "Knocking O, kicked with any ligands of its own, off bare MgO(100), along the normal, after a modification (O replaced by 2 F)", "what_changes": "the coverage, and with it the site", "about": "These values are gathered from the members' own records, and the series may have further members that aren't given here. A pair of members is compared in the methods that have both. The methods disagree on it if two put it in opposite orders, each by more than any stated margin, and it's otherwise too close to tell if one is within that margin. Signs are counted likewise. A percentage is null where the mean size is within the margin. Agreement between methods doesn't show that they're right.", "quantities": [{"quantity": "the least kick that takes it off, in eV", "methods_and_checks": ["Molecular dynamics in r²SCAN in VASP, on few k-points, with each threshold found to within 3%. Where surfaces are compared, each has one site, chosen for its few bonds to the host, and beside a foreign atom if any is. It needn't be the easiest site. A group's atoms all get the same velocity, and the threshold for a recoil of just one of them could be quite different. A sample was searched again in other functionals. Three thresholds in r²SCAN were checked against electron-beam damage. A threshold's largest part is the energy to free an atom, which was checked by 24 elements' cohesive energies, without zero-point or spin–orbit terms. In r²SCAN those are a mean of 0.36 eV (6%) off, and the differences between elements 0.51 eV (25%), of which 94% have the right sign. The three thresholds meet the marks that were set beforehand, and those differences miss theirs, of 20%. Neither check has a surface of this sort, so it's unchecked."], "members": [{"member": "none: O from atom 80, with 5 bonds to Mg", "r²SCAN": 11.1}, {"member": "16 in the cell, or 11.4 per nm²: O from atom 43, with 4 bonds to Mg", "note": "It probably has to squeeze past another atom.", "r²SCAN": 13.6}]}, {"quantity": "the frozen removal energy, in eV", "methods_and_checks": ["In VASP, on few k-points. The energy to take the kicked atoms far away with every atom frozen, theirs and the slab's, as single points on the r²SCAN structure. The slab and the free atoms are each neutral, and each the lowest that a few starting spins led to. The other methods start from r²SCAN's electronic states, and only rVV10 has long-range dispersion. Nothing relaxes, so it's more than a desorption energy. It can't be measured."], "members": [{"member": "none: O from atom 80, with 5 bonds to Mg", "r²SCAN": 9.51, "r²SCAN+rVV10": 9.58, "PBEsol": 9.54, "RPBE": 8.68, "HSE06": 9.02}, {"member": "16 in the cell, or 11.4 per nm²: O from atom 43, with 4 bonds to Mg", "r²SCAN": 9.77, "r²SCAN+rVV10": 9.84, "PBEsol": 9.76, "RPBE": 8.97, "HSE06": 9.29}], "agreement": {"margin": 0.1, "all methods": {"on_each_member's_sign": {"agree": 2, "disagree": 0}, "on_each_pair's_order": {"agree": 1, "disagree": 0}}, "r²SCAN+rVV10 against r²SCAN": {"on_each_member's_sign": {"agree": 2, "disagree": 0}, "on_each_pair's_order": {"agree": 1, "disagree": 0}, "mean_difference": 0.07, "mean_absolute_difference_as_percent_of_the_mean_size": 0.7, "mean_absolute_difference_in_changes_between_members_as_percent_of_their_mean_size": 0.0}, "PBEsol against r²SCAN": {"on_each_member's_sign": {"agree": 2, "disagree": 0}, "on_each_pair's_order": {"agree": 1, "disagree": 0}, "mean_difference": 0.01, "mean_absolute_difference_as_percent_of_the_mean_size": 0.2, "mean_absolute_difference_in_changes_between_members_as_percent_of_their_mean_size": 15.4}, "RPBE against r²SCAN": {"on_each_member's_sign": {"agree": 2, "disagree": 0}, "on_each_pair's_order": {"agree": 1, "disagree": 0}, "mean_difference": -0.815, "mean_absolute_difference_as_percent_of_the_mean_size": 8.5, "mean_absolute_difference_in_changes_between_members_as_percent_of_their_mean_size": 11.5}, "HSE06 against r²SCAN": {"on_each_member's_sign": {"agree": 2, "disagree": 0}, "on_each_pair's_order": {"agree": 1, "disagree": 0}, "mean_difference": -0.485, "mean_absolute_difference_as_percent_of_the_mean_size": 5.0, "mean_absolute_difference_in_changes_between_members_as_percent_of_their_mean_size": 3.8}}}]}